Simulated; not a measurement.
{"formula": "Ag2MgSiSe3S", "space_group": "Cm", "property": "point defect", "of": {"defect": "Ni on Mg's site"}, "method": {"name": "r²SCAN supercell at one k-point, searched from several starting structures in PBEsol, corrected for its size, and set against HSE06's band edges", "program": "VASP 6.6.1, with our DFT code for the band edges and the permittivity, and pydefect 0.10.1 for the correction", "known_error": "Twenty-nine levels of Ti to Cu, nearly all in tetrahedral semiconductors, were 0.2 eV from measured ones on average, but both in gaps of over 3.5 eV were 0.8 too high; formation energies were 0.5 eV off for Schottky and Frenkel pairs, nearly all in halides, and a like calculation of neutral oxygen vacancies was 0.8 eV off."}, "notes": ["Charges from +2 to −2 were calculated, in a supercell of 48 atoms whose images lie 10.8 Å apart. There, at one mean-value k-point, away from Γ, VASP relaxed 22 defect structures with PBEsol, and then, with r²SCAN, the best at each charge that the defect held. A relaxation stops, often at its first step in the second functional, once it is predicted to gain under 4 meV more in the first or 8 meV in the second, and that gain is counted. One that runs out of steps may have up to 50 meV left. The size correction (after Kumagai and Oba) uses a static permittivity of 8.3 to 8.6 by axis.", "The remaining notes are on the crystal's structure and ground state.", "r²SCAN puts Cu's and Ag's filled d levels too high, so such a compound's gap is typically 0.6 to 1.1 eV too narrow, and can close."], "caution": "Some of these results are doubtful; see the notes after them.", "structure": {"cell": {"a": 7.998, "b": 8.095, "c": 7.183, "beta": 123.52}, "sites": [["Ag", "4b", 0, 0.2327, 0], ["Mg", "2a", 0.4898, 0, 0.482], ["Si", "2a", 1.0006, 0, 0.4858], ["Se", "2a", 0.6573, 0, 0.2548], ["Se", "4b", 0.1082, 0.2273, 0.7121], ["S", "2a", 0.1167, 0, 0.2787]], "relaxed_in": "r²SCAN", "starting_structure": "a calculated one from the Open Quantum Materials Database"}, "values": {"host_band_gap_eV": 1.9, "stable_charges": [0, -1], "transition_levels": [{"charges": "0/-1", "above_valence_band_eV": 1.24, "below_conduction_band_eV": 0.66}], "formation_energy_with_fermi_level_at_valence_band_top_eV": {"+2": 0.87, "+1": 0.56, "0": 0.4, "-1": 1.64, "-2": 4.39}, "formation_energy_with_fermi_level_in_mid_gap_eV": 0.4, "growth_for_these_energies": {"favours_the_defect": "most", "chemical_potentials_from_elements_at_0_K_eV": {"Ni": -0.37, "Mg": -2.64}, "in_equilibrium_with": ["the phases into which the crystal would decompose, in its place", "solid Mg₂SiSe₄ from the Materials Project", "solid SiSe₂ (structure by analogy)", "solid Ni₃Se₄ from the Materials Project", "solid Ni₂Si from the Materials Project"]}, "unpaired_electrons": {"0": 2, "-1": 1}, "capture_of_a_carrier": {"charge_before": -1, "captures": "hole", "zero_phonon_line_eV": 1.24, "relaxation_energy_eV": 0.2, "mean_phonon_energy_meV": 29, "huang_rhys_factor": 6.8, "classical_barrier_to_nonradiative_capture_eV": 1.4, "emission_peak_if_radiative_eV": 1.04, "emission_width_at_300_K_eV": 0.25}}, "ground_state": {"method": "r²SCAN", "program": "our DFT code", "energy_above_hull_meV_per_atom": 54, "magnetic_order": "none"}, "notes_on_the_results": {"notes": ["Aligned by the mean electrostatic potential, HSE06's valence-band top lies 0.41 eV below r²SCAN's, and its conduction-band bottom 0.16 eV above r²SCAN's, whose gap is 1.34 eV with the supercell's settings. Unless it is said below, a deep level stays put while those edges move, so its depth changes by that edge's shift.", "No positive state was found to be stable in the gap (though the crossing (+1/0) lies only 0.16 eV inside the valence band).", "At a charge of 0, with two unpaired electrons and 76% of the atoms' spin on one Ni, it has 1 S at 2.27 Å and 3 Se at 2.42 to 2.48 Å, where Mg had 1 S at 2.49 Å and 3 Se at 2.61 Å. At a charge of −1, with one unpaired electron and 88% of the atoms' spin on one Ni, it has 1 S at 2.26 Å and 3 Se at 2.43 Å, where Mg had 1 S at 2.49 Å and 3 Se at 2.61 Å.", "These energies put the crystal 54 meV per atom above its competing phases of other formulas, so it is taken as level with them, which narrows the chemical potentials' range or fixes them.", "At a charge of −1 the defect can capture a hole from the valence-band top, which frees 1.24 eV. The atoms then move, by 2.5 amu^½ Å in mass-weighted distance, and give 0.20 eV to phonons, so the emission peaks at 1.04 eV. Of that relaxation, 0.08 eV is the correction for the cell's size, mostly for the ions' polarisation beyond it. The motion and its forces are only those within the cell. By the forces that set off that motion, the phonons' mean energy is 29 meV, and so the Huang–Rhys factor is 6.8. That makes the band 0.18 eV wide at half its height in the cold, and 0.25 eV at 300 K. The two states' parabolas cross 1.4 eV up, which is the classical barrier to capture without light. Any error in HSE06's gap passes into these energies. Stiff modes rule the phonons' mean energy, so the Huang–Rhys factor is a lower bound. This isn't the light of a transition within Ni's own d or f shells, which wasn't calculated. In our tests in GaN, this method's emission peaks were 0.15 to 0.9 eV too low.", "At a charge of +2 at least one starting structure didn't settle, or rearranged the whole cell, and is left out. Where Ni has a partly filled d or f shell, its levels are less sure, since r²SCAN misplaces such a shell.", "With the Fermi level less than 0.26 eV below the conduction-band bottom its energy is below zero, so it would form until it had pushed the Fermi level back. No growth is in equilibrium with so unstable a crystal. Its own atoms' chemical potentials are on average 0.05 eV higher than those that are used, and one element's may be many times that, which would shift the formation energies, but not the levels.", "At a charge of +2 and +1, where it isn't stable, the last carriers may be the band's own, which only so small a cell holds near the defect. An electron that might trap itself beside it wasn't sought. Only the nearest neighbours are listed, so longer bonds may be left out."]}, "run_times": {"this_property": ["Our DFT code, r²SCAN single point (8 atoms, 60 k-points): 12 s on 4 vCPUs (AMD EPYC).", "Our DFT code, HSE06 single point with band energies (8 atoms, 75 k-points, bands at 1 k-point): 1.7 min on 16 vCPUs (AMD EPYC).", "Our DFT code, r²SCAN single point with band energies (8 atoms, 100 k-points, bands at 4 k-points): 18 s on 4 vCPUs (AMD EPYC).", "Our DFT code, r²SCAN DFPT Γ-point phonons, permittivity and Born charges with their ground state (8 atoms, 128 k-points, further k-points of its own for the field's response): 88 s on 16 vCPUs (AMD EPYC).", "pydefect, finite-size charge corrections, 23 runs: 2 to 5 s each on 4 vCPUs, summing to 68 s.", "Its runs, timed or not, include those on the perfect crystal, and any on an element, but not those behind its hull of competing phases."]}}